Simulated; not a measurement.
{"formula": "Fe2Pd6Ga", "space_group": "Fmmm", "property": "magnetic ground state among collinear orders", "method": {"name": "r²SCAN", "program": "dft", "known_error": "On metals of V to Ni other than oxides and halides in our tests, it told rightly whether a magnet has a net moment or is an antiferromagnet in 82 of 96, made strong magnets' net moments 14% too large on average, and gave moments to 13 of 22 that have no magnetic order. Its competing phases and elements may have used any of our builds. Put on one zero, their energies agreed within 0.13 meV per atom in nine of ten, but about one magnetic run in fifty ended in another state."}, "notes": ["The moments are spins alone, and a site's is that within a sphere whose radius is about 0.4 of its atom's shortest bond.", "A label such as Pd1 counts that element's sites, in the structure's order.", "Moments that are too large can reverse the polarisation's sign, as they do in iron.", "r²SCAN puts the magnetic metals Cr, Fe and Co too low in energy beside many of their compounds, so one that has been made can seem unstable, most of all where that element is among its competing phases.", "In our tests r²SCAN made most magnetic metals' net moments too large, a few by over half. A weak moment can be several times too large, and even a large one may not be real."], "caution": "Some of these results are doubtful; see the notes after them.", "structure": {"cell": {"a": 4.141, "b": 10.053, "c": 12.447}, "sites": [["Fe", "8i", 0, 0, 0.333], ["Pd", "8h", 0, 0.3472, 0], ["Pd", "16m", 0, 0.1529, 0.167], ["Ga", "4a", 0, 0, 0]], "relaxed_in": "r²SCAN", "starting_structure": "a calculated one from the Alexandria database"}, "values": {"magnetic_order": "ferromagnetic", "kind_of_order_is_decided_in_this_method": false, "net_moment_μB_per_formula_unit": 7.99, "magnetisation_T": 0.72, "site_moments_μB": {"Fe": 3.44, "Pd1": 0.17, "Pd2": 0.23}, "spin_polarisation_at_fermi_level_percent": -48, "list_of_orders": [{"order": "spins opposed in none of the Fe–Fe pairs at 2.86 Å, none at 4.17 Å and all at 5.50 Å", "energy_meV_per_magnetic_atom": -1.8}, {"order": "parallel spins", "energy_meV_per_magnetic_atom": 0}, {"order": "spins opposed in none of the Fe–Fe pairs at 2.86 Å, all at 4.17 Å and none at 5.50 Å", "energy_meV_per_magnetic_atom": 8.7}, {"order": "spins opposed in none of the Fe–Fe pairs at 2.86 Å, all at 4.17 Å and all at 5.50 Å", "energy_meV_per_magnetic_atom": 26}, {"order": "spins opposed in all of the Fe–Fe pairs at 2.86 Å, none at 4.17 Å and all at 5.50 Å", "energy_meV_per_magnetic_atom": 32}]}, "ground_state": {"method": "r²SCAN", "program": "dft", "energy_above_hull_meV_per_atom": 25}, "notes_on_the_results": {"notes": ["By their coarse meshes of k-points, the list's energies can be several meV off.", "The polarisation is averaged over about 0.1 eV, and is negative since it favours the minority spin.", "The magnetic order is undecided, since the lowest states are too close to rank with confidence. One of them has opposed spins and no net moment, and the values are for another.", "This is the lowest state found from 18 collinear starts. The list's distances and energies, per Fe, are from rougher runs with fewer k-points, on one structure close to the final one. With the two compared states relaxed and with the full k-points, the best other state lies 3.3 meV per Fe higher. The list leaves out further states, from +51 up."]}}